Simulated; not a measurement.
{"formula": "C10H12MnN2O6", "space_group": "C2/c", "property": "altermagnetism and spin splitting", "method": {"name": "r²SCAN+rVV10", "program": "dft", "known_error": "Its classing of a given order agreed with a second analysis for all 137 antiferromagnets in our tests, so it is as sure as the calculated order and structure."}, "notes": ["The remaining notes are on the crystal's structure and ground state.", "Without a U, the gap in r²SCAN+rVV10 of a compound with moments on an open d shell can be several times too narrow.", "r²SCAN+rVV10 can choose the wrong magnetic order, or give one to a crystal that really has none."], "values": {"is_altermagnet": false, "largest_spin_moment_within_a_sphere_μB": 4.23}, "structure": {"cell": {"a": 12.661, "b": 9.794, "c": 8.248, "beta": 91.51}, "sites": [["N", "8f", 0.1247, 0.1904, 0.385], ["H", "8f", 0.0753, 0.387, 0.1339], ["H", "8f", 0.0891, 0.51, 0.386], ["H", "8f", 0.112, 0.0964, 0.4342], ["H", "8f", 0.213, 0.4131, 0.133], ["H", "8f", 0.2216, 0.4592, 0.4174], ["H", "8f", 0.2509, 0.1912, 0.2244], ["Mn", "4e", 0, 0.8488, 0.25], ["C", "8f", 0.116, 0.1243, 0.0938], ["C", "8f", 0.1139, 0.3034, 0.4739], ["C", "8f", 0.1439, 0.4251, 0.373], ["C", "8f", 0.1493, 0.3688, 0.201], ["C", "8f", 0.166, 0.215, 0.2243], ["O", "8f", 0.0856, 0.3071, 0.6175], ["O", "8f", 0.0906, 0.0043, 0.1334], ["O", "8f", 0.1108, 0.1712, 0.9523]], "relaxed_in": "r²SCAN+rVV10", "starting_structure": "a measured one from the Crystallography Open Database"}, "ground_state": {"method": "r²SCAN+rVV10", "program": "dft", "energy_above_hull_meV_per_atom": 132, "magnetic_order": "antiferromagnetic"}, "notes_on_the_results": {"notes": ["In the calculated order, spins are opposed in all of the Mn–Mn pairs at 5.08 Å. The real crystal's pattern can be another.", "It isn't an altermagnet, since an inversion takes one spin's atoms to the other's, which makes the two spins' bands the same at every k-point. None of the orders that were searched is one.", "The remaining notes are on the crystal's structure and ground state.", "Its volume ends 6% smaller than in the measured structure from which it began. The calculation leaves out thermal and zero-point expansion."]}}